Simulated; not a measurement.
{"formula": "U2O(PO4)2", "space_group": "Cmce", "property": "infrared spectrum", "method": {"name": "r²SCAN+U (U = 1 eV on uranium), from the harmonic vibrations at Γ and the Born charges, with those charges from Berry phases, and with the electronic permittivity in HSE06", "program": "dft", "known_error": "In our tests of r²SCAN on 200 measured infrared and Raman lines of 41 crystals, half of the frequencies were within 1.6% and nine in ten within 7%, soft ones worst, but no intensity was compared with a measurement; none of those tests was on a magnet."}, "notes": ["In our tests HSE06's electronic permittivity was 5% below the measured one in MnO, and 7 to 25% below PBEsol+U's in four oxides.", "By symmetry, the optical modes are 11Ag + 7B1g + 7B2g + 11B3g, seen in Raman spectra alone; 12B1u + 12B2u + 7B3u, seen in infrared spectra alone; and 8Au, seen in neither.", "Only a few kinds of bond are examined in naming a mode's motion, so it may also stretch others.", "The lines are at their harmonic, transverse frequencies. Stability away from Γ wasn't calculated. Intensities are areas, averaged over directions and for a mole of the formula as it's written. A relative one has the largest as 100, and is null where symmetry forbids the line. Brackets give the direction of the field that is absorbed. Only the main shares of the kinetic energy are given.", "The values leave out spin–orbit coupling.", "The remaining notes are on the crystal's structure and ground state.", "The ground state's moments on uranium are the spins alone, without the orbital moments that spin–orbit coupling brings. The real moments on uranium, and their order, may be quite different, or they may vanish.", "In our tests on UO₂, CeO₂ and CeF₃, the gap in r²SCAN+U was about 1 to 3 eV too narrow (against the measured gaps in Chen and Kaltsoyannis, J. Phys. Chem. C 126, 11426, 2022; Lukens et al., Chemical Science, 2023; and Itoh et al., Journal of Luminescence, 2009).", "With spin–orbit coupling a gap in r²SCAN+U is usually too narrow, so it needn't be nearer the real one than the gap without.", "r²SCAN+U can choose the wrong magnetic order, or give one to a crystal that really has none."], "caution": "Some of these results are doubtful; see the notes after them.", "values": {"infrared_active_lines": 31, "strongest_line_cm-1": 1117, "its_intensity_km_per_mol": 3284, "total_intensity_km_per_mol": 15777, "highest_polar_longitudinal_frequency_cm-1": 1250, "lines": [{"frequency_cm-1": 27, "symmetry": "Au", "relative_intensity": null, "raman_active": false, "kinetic_energy": "U 51%, O 41%"}, {"frequency_cm-1": 47, "symmetry": "B3u (∥ a)", "relative_intensity": 0, "raman_active": false, "kinetic_energy": "O 98%", "motion": "turns PO₄ groups"}, {"frequency_cm-1": 49, "symmetry": "B1u (∥ c)", "relative_intensity": 0, "raman_active": false, "kinetic_energy": "U 73%, O 20%"}, {"frequency_cm-1": 59, "symmetry": "B1g", "relative_intensity": null, "raman_active": true, "kinetic_energy": "O 62%, U 30%"}, {"frequency_cm-1": 64, "symmetry": "Au", "relative_intensity": null, "raman_active": false, "kinetic_energy": "O 75%, U 25%", "motion": "turns PO₄ groups"}, {"frequency_cm-1": 69, "symmetry": "B2g", "relative_intensity": null, "raman_active": true, "kinetic_energy": "O 69%, U 26%", "motion": "turns PO₄ groups"}, {"frequency_cm-1": 97, "symmetry": "Ag", "relative_intensity": null, "raman_active": true, "kinetic_energy": "U 87%"}, {"frequency_cm-1": 109, "symmetry": "B3g", "relative_intensity": null, "raman_active": true, "kinetic_energy": "O 77%, U 23%", "motion": "turns PO₄ groups"}, {"frequency_cm-1": 115, "symmetry": "B1g", "relative_intensity": null, "raman_active": true, "kinetic_energy": "O 60%, U 36%", "motion": "turns PO₄ groups"}, {"frequency_cm-1": 120, "symmetry": "B2u (∥ b)", "relative_intensity": 0, "raman_active": false, "kinetic_energy": "U 64%, O 36%"}, {"frequency_cm-1": 121, "symmetry": "B2g", "relative_intensity": null, "raman_active": true, "kinetic_energy": "O 55%, U 39%"}, {"frequency_cm-1": 131, "symmetry": "B3g", "relative_intensity": null, "raman_active": true, "kinetic_energy": "U 65%, O 29%"}, {"frequency_cm-1": 131, "symmetry": "Au", "relative_intensity": null, "raman_active": false, "kinetic_energy": "O 83%"}, {"frequency_cm-1": 144, "symmetry": "Ag", "relative_intensity": null, "raman_active": true, "kinetic_energy": "O 95%", "motion": "turns PO₄ groups"}, {"frequency_cm-1": 145, "symmetry": "B1u (∥ c)", "relative_intensity": 0, "raman_active": false, "kinetic_energy": "O 99%", "motion": "turns PO₄ groups"}, {"frequency_cm-1": 147, "symmetry": "B2g", "relative_intensity": null, "raman_active": true, "kinetic_energy": "O 73%, U 25%", "motion": "turns PO₄ groups"}, {"frequency_cm-1": 152, "symmetry": "Ag", "relative_intensity": null, "raman_active": true, "kinetic_energy": "U 46%, O 38%, P 16%"}, {"frequency_cm-1": 156, "symmetry": "B2u (∥ b)", "relative_intensity": 0, "raman_active": false, "kinetic_energy": "O 80%, U 17%"}, {"frequency_cm-1": 164, "symmetry": "B3u (∥ a)", "relative_intensity": 7, "raman_active": false, "kinetic_energy": "O 73%, U 17%"}, {"frequency_cm-1": 167, "symmetry": "B1u (∥ c)", "relative_intensity": 0, "raman_active": false, "kinetic_energy": "O 91%"}, {"frequency_cm-1": 167, "symmetry": "B3g", "relative_intensity": null, "raman_active": true, "kinetic_energy": "U 65%, O 25%"}, {"frequency_cm-1": 178, "symmetry": "B1g", "relative_intensity": null, "raman_active": true, "kinetic_energy": "O 66%, U 28%"}, {"frequency_cm-1": 187, "symmetry": "B3u (∥ a)", "relative_intensity": 7, "raman_active": false, "kinetic_energy": "O 94%"}, {"frequency_cm-1": 188, "symmetry": "Au", "relative_intensity": null, "raman_active": false, "kinetic_energy": "O 89%"}, {"frequency_cm-1": 196, "symmetry": "B2u (∥ b)", "relative_intensity": 2, "raman_active": false, "kinetic_energy": "O 90%"}, {"frequency_cm-1": 206, "symmetry": "B3g", "relative_intensity": null, "raman_active": true, "kinetic_energy": "O 53%, U 34%", "motion": "shifts PO₄ groups"}, {"frequency_cm-1": 208, "symmetry": "B1u (∥ c)", "relative_intensity": 9, "raman_active": false, "kinetic_energy": "O 60%, U 25%", "motion": "shifts PO₄ groups"}, {"frequency_cm-1": 210, "symmetry": "B2u (∥ b)", "relative_intensity": 21, "raman_active": false, "kinetic_energy": "O 61%, U 31%"}, {"frequency_cm-1": 211, "symmetry": "Ag", "relative_intensity": null, "raman_active": true, "kinetic_energy": "O 46%, U 44%"}, {"frequency_cm-1": 226, "symmetry": "B2g", "relative_intensity": null, "raman_active": true, "kinetic_energy": "O 73%, P 18%", "motion": "shifts PO₄ groups"}, {"frequency_cm-1": 230, "symmetry": "B1u (∥ c)", "relative_intensity": 18, "raman_active": false, "kinetic_energy": "O 67%, U 21%", "motion": "shifts PO₄ groups"}, {"frequency_cm-1": 231, "symmetry": "B1g", "relative_intensity": null, "raman_active": true, "kinetic_energy": "O 84%", "motion": "turns PO₄ groups"}, {"frequency_cm-1": 236, "symmetry": "B2u (∥ b)", "relative_intensity": 0, "raman_active": false, "kinetic_energy": "O 68%, P 20%", "motion": "shifts PO₄ groups"}, {"frequency_cm-1": 245, "symmetry": "Ag", "relative_intensity": null, "raman_active": true, "kinetic_energy": "O 65%, P 19%, U 16%", "motion": "shifts PO₄ groups"}, {"frequency_cm-1": 265, "symmetry": "Au", "relative_intensity": null, "raman_active": false, "kinetic_energy": "O 81%"}, {"frequency_cm-1": 267, "symmetry": "B3u (∥ a)", "relative_intensity": 12, "raman_active": false, "kinetic_energy": "O 85%", "motion": "turns PO₄ groups"}, {"frequency_cm-1": 283, "symmetry": "B3g", "relative_intensity": null, "raman_active": true, "kinetic_energy": "O 63%, P 26%", "motion": "shifts PO₄ groups"}, {"frequency_cm-1": 350, "symmetry": "B1g", "relative_intensity": null, "raman_active": true, "kinetic_energy": "O 100%", "motion": "bends PO₄ groups"}, {"frequency_cm-1": 366, "symmetry": "B2g", "relative_intensity": null, "raman_active": true, "kinetic_energy": "O 99%", "motion": "bends PO₄ groups"}, {"frequency_cm-1": 367, "symmetry": "B3u (∥ a)", "relative_intensity": 0, "raman_active": false, "kinetic_energy": "O 100%", "motion": "bends PO₄ groups"}, {"frequency_cm-1": 373, "symmetry": "Au", "relative_intensity": null, "raman_active": false, "kinetic_energy": "O 100%", "motion": "bends PO₄ groups"}, {"frequency_cm-1": 416, "symmetry": "Ag", "relative_intensity": null, "raman_active": true, "kinetic_energy": "O 98%", "motion": "bends PO₄ groups"}, {"frequency_cm-1": 417, "symmetry": "B2u (∥ b)", "relative_intensity": 7, "raman_active": false, "kinetic_energy": "O 97%", "motion": "bends PO₄ groups"}, {"frequency_cm-1": 422, "symmetry": "B1u (∥ c)", "relative_intensity": 0, "raman_active": false, "kinetic_energy": "O 98%", "motion": "bends PO₄ groups"}, {"frequency_cm-1": 425, "symmetry": "B3g", "relative_intensity": null, "raman_active": true, "kinetic_energy": "O 99%", "motion": "bends PO₄ groups"}, {"frequency_cm-1": 522, "symmetry": "B3u (∥ a)", "relative_intensity": 4, "raman_active": false, "kinetic_energy": "O 70%, P 30%", "motion": "bends PO₄ groups"}, {"frequency_cm-1": 524, "symmetry": "B1g", "relative_intensity": null, "raman_active": true, "kinetic_energy": "O 67%, P 32%", "motion": "bends PO₄ groups"}, {"frequency_cm-1": 540, "symmetry": "Au", "relative_intensity": null, "raman_active": false, "kinetic_energy": "O 73%, P 27%", "motion": "bends PO₄ groups"}, {"frequency_cm-1": 543, "symmetry": "B1u (∥ c)", "relative_intensity": 0, "raman_active": false, "kinetic_energy": "O 68%, P 31%", "motion": "bends PO₄ groups"}, {"frequency_cm-1": 544, "symmetry": "B2g", "relative_intensity": null, "raman_active": true, "kinetic_energy": "O 71%, P 28%", "motion": "bends PO₄ groups"}, {"frequency_cm-1": 553, "symmetry": "B2u (∥ b)", "relative_intensity": 0, "raman_active": false, "kinetic_energy": "O 66%, P 33%", "motion": "bends PO₄ groups"}, {"frequency_cm-1": 562, "symmetry": "B3g", "relative_intensity": null, "raman_active": true, "kinetic_energy": "O 66%, P 33%", "motion": "bends PO₄ groups"}, {"frequency_cm-1": 565, "symmetry": "Ag", "relative_intensity": null, "raman_active": true, "kinetic_energy": "O 66%, P 33%", "motion": "bends PO₄ groups"}, {"frequency_cm-1": 582, "symmetry": "B2u (∥ b)", "relative_intensity": 37, "raman_active": false, "kinetic_energy": "O 72%, P 28%", "motion": "bends PO₄ groups"}, {"frequency_cm-1": 583, "symmetry": "B1u (∥ c)", "relative_intensity": 2, "raman_active": false, "kinetic_energy": "O 75%, P 25%", "motion": "bends PO₄ groups"}, {"frequency_cm-1": 606, "symmetry": "B3g", "relative_intensity": null, "raman_active": true, "kinetic_energy": "O 68%, P 32%", "motion": "bends PO₄ groups"}, {"frequency_cm-1": 615, "symmetry": "Ag", "relative_intensity": null, "raman_active": true, "kinetic_energy": "O 68%, P 31%", "motion": "bends PO₄ groups"}, {"frequency_cm-1": 655, "symmetry": "B1u (∥ c)", "relative_intensity": 34, "raman_active": false, "kinetic_energy": "O 80%, P 18%", "motion": "stretches U–O"}, {"frequency_cm-1": 700, "symmetry": "B2u (∥ b)", "relative_intensity": 23, "raman_active": false, "kinetic_energy": "O 94%", "motion": "stretches U–O"}, {"frequency_cm-1": 908, "symmetry": "B3u (∥ a)", "relative_intensity": 82, "raman_active": false, "kinetic_energy": "O 59%, P 41%", "motion": "stretches P–O antisymmetrically"}, {"frequency_cm-1": 914, "symmetry": "Au", "relative_intensity": null, "raman_active": false, "kinetic_energy": "O 58%, P 42%", "motion": "stretches P–O antisymmetrically"}, {"frequency_cm-1": 950, "symmetry": "B1g", "relative_intensity": null, "raman_active": true, "kinetic_energy": "O 61%, P 39%", "motion": "stretches P–O antisymmetrically"}, {"frequency_cm-1": 951, "symmetry": "B2g", "relative_intensity": null, "raman_active": true, "kinetic_energy": "O 61%, P 39%", "motion": "stretches P–O antisymmetrically"}, {"frequency_cm-1": 968, "symmetry": "B1u (∥ c)", "relative_intensity": 5, "raman_active": false, "kinetic_energy": "O 73%, P 27%", "motion": "stretches P–O"}, {"frequency_cm-1": 976, "symmetry": "B2u (∥ b)", "relative_intensity": 56, "raman_active": false, "kinetic_energy": "O 70%, P 30%", "motion": "stretches P–O"}, {"frequency_cm-1": 982, "symmetry": "B3g", "relative_intensity": null, "raman_active": true, "kinetic_energy": "O 69%, P 31%", "motion": "stretches P–O antisymmetrically"}, {"frequency_cm-1": 984, "symmetry": "Ag", "relative_intensity": null, "raman_active": true, "kinetic_energy": "O 64%, P 36%", "motion": "stretches P–O antisymmetrically"}, {"frequency_cm-1": 1012, "symmetry": "Ag", "relative_intensity": null, "raman_active": true, "kinetic_energy": "O 88%", "motion": "stretches P–O"}, {"frequency_cm-1": 1012, "symmetry": "B3g", "relative_intensity": null, "raman_active": true, "kinetic_energy": "O 90%", "motion": "stretches P–O"}, {"frequency_cm-1": 1020, "symmetry": "B2u (∥ b)", "relative_intensity": 51, "raman_active": false, "kinetic_energy": "O 78%, P 22%", "motion": "stretches P–O"}, {"frequency_cm-1": 1024, "symmetry": "B1u (∥ c)", "relative_intensity": 1, "raman_active": false, "kinetic_energy": "O 85%, P 15%", "motion": "stretches P–O"}, {"frequency_cm-1": 1082, "symmetry": "Ag", "relative_intensity": null, "raman_active": true, "kinetic_energy": "O 64%, P 36%", "motion": "stretches P–O antisymmetrically"}, {"frequency_cm-1": 1086, "symmetry": "B2u (∥ b)", "relative_intensity": 0, "raman_active": false, "kinetic_energy": "O 67%, P 33%", "motion": "stretches P–O antisymmetrically"}, {"frequency_cm-1": 1117, "symmetry": "B1u (∥ c)", "relative_intensity": 100, "raman_active": false, "kinetic_energy": "O 64%, P 36%", "motion": "stretches P–O antisymmetrically"}, {"frequency_cm-1": 1244, "symmetry": "B3g", "relative_intensity": null, "raman_active": true, "kinetic_energy": "O 62%, P 38%", "motion": "stretches P–O antisymmetrically"}]}, "structure": {"cell": {"a": 7.117, "b": 9.054, "c": 12.75}, "sites": [["U", "8f", 0, 0.2082, 0.0698], ["P", "8f", 0, 0.1092, 0.3575], ["O", "4a", 0, 0, 0], ["O", "8f", 0, 0.0576, 0.6231], ["O", "8f", 0, 0.1407, 0.2412], ["O", "16g", 0.1689, 0.1827, 0.4147]], "relaxed_in": "r²SCAN+U (U = 1 eV on uranium)", "starting_structure": "a calculated one from the Materials Project"}, "ground_state": {"method": "r²SCAN+U", "program": "dft", "energy_above_hull_meV_per_atom": 0, "magnetic_order": "antiferromagnetic"}, "notes_on_the_results": {"notes": ["The second strongest line, at 908 cm⁻¹, is 82% as strong as the strongest, so a small error could make them change places.", "The Born charges, as means over directions and each element's atoms, are 5.44 for U, 4.37 for P and −2.18 for O. A line's dipole needn't follow from the mean Born charges, since their principal values run from −5.87 to −0.69 for O."]}, "run_times": {"this_property": ["r²SCAN+U finite-difference Γ-point phonons with their ground state (26 atoms, 48 k-points, spin-polarised): 69 min on 16 vCPUs (AMD EPYC).", "r²SCAN+U single point with Berry-phase polarisation, 25 runs (26 atoms, 75 k-points, spin-polarised): 2.3 to 6.7 min each on 16 vCPUs (AMD EPYC), summing to 1.9 h.", "HSE06 single point (26 atoms, 16 k-points, spin-polarised): 5.9 min on 16 vCPUs (AMD EPYC).", "HSE06 DFPT permittivity and Born charges with their ground state (26 atoms, 16 k-points, spin-polarised): 38 min on 32 vCPUs (AMD EPYC).", "Together these used 71 vCPU-hours."]}}